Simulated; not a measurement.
{"formula": "TiTaP2", "space_group": "P-3m1", "property": "orbital make-up of the electronic states", "method": {"name": "r²SCAN, with Löwdin's projections of the states", "program": "our DFT code", "known_error": "In our tests on 61 crystals, our DFT code and VASP agreed within 0.05 eV on a centre and 1 point on a share nine times in ten, but another choice of orbitals often changes a share by 10 to 60% of itself, and typically moves a centre by 0.1 eV, or by 0.3 for an early metal's d and 0.7 for a metal's p."}, "notes": ["Our DFT code projects the states on free atoms' orbitals, made orthogonal by Löwdin's method, and our own script averages over energy, so counts and shares are approximate.", "A shell's centre is the mean energy of the middle 80% of its filled states, over all its element's atoms, and its marks are the means around their 10% and 90% points. Its count includes its share of the bonds, so a formally empty shell has one too.", "Energies are from the Fermi level, and states are counted down to −17 eV. A shell may have gaps between its marks, so its centre is a mean and needn't be a level. Weight in a distant band can pull a mark far out, and the centre too.", "Densities of states are of both spins, and are converged to about 5%, except beside narrow peaks and in dips. Those at the Fermi level are averaged over about 0.1 eV, so beside a steep edge they take in its tail.", "The rest of the states lies in shells that aren't named, such as most elements' outer s, or in no orbital, as between the atoms. Most metals' empty p shells aren't projected on, so their neighbours' counts and shares take in part of that weight.", "These states are calculated without spin–orbit coupling, which would split Ta 5d."], "values": {"filled_shells": {"Ti 3d": {"electrons_per_atom": 3.0, "centre_eV": -2.3, "lower_mark_eV": -6.7, "upper_mark_eV": -0.2}, "Ta 5d": {"electrons_per_atom": 4.1, "centre_eV": -3.23, "lower_mark_eV": null, "upper_mark_eV": -0.4}, "P 3p": {"electrons_per_atom": 3.7, "centre_eV": -4.03, "lower_mark_eV": -6.0, "upper_mark_eV": -2.0}}, "states_at_the_fermi_level_per_eV_per_atom": 0.67, "mean_states_per_eV_per_atom_in_ranges_from_the_fermi_level": {"−1.5 to 0 eV": 0.51, "−0.3 to 0 eV": 0.76, "0 to 0.3 eV": 0.6, "0 to 1.5 eV": 0.54}, "shares_at_the_fermi_level_percent": {"Ti 3d": 51, "Ta 5d": 36, "P 3p": 5, "the rest": 8}, "states_at_the_fermi_level_per_eV_per_atom_of_its_element": {"Ti 3d": 1.37, "Ta 5d": 0.96, "P 3p": 0.073}}, "structure": {"cell": {"a": 3.383, "c": 6.354}, "sites": [["Ti", "1a", 0, 0, 0], ["Ta", "1b", 0, 0, 0.5], ["P", "2d", "1/3", "2/3", 0.2461]], "relaxed_in": "r²SCAN", "starting_structure": "a calculated one from the Alexandria database"}, "ground_state": {"method": "r²SCAN", "program": "our DFT code", "energy_above_hull_meV_per_atom": 106, "magnetic_order": "none"}, "notes_on_the_results": {"notes": ["Part of Ta 5d lies far down, among the s bands, which pull its lower mark down to −8.5 eV, so that isn't given as a value.", "Within 1.5 eV of the Fermi level the density of states, per eV and atom and averaged over about 0.1 eV, is highest (0.81) at −0.30 eV. It stays above half of that from −0.72 to +0.68 eV. Within 1.5 eV of the Fermi level it is lowest (0.22) at the lower end of that range."]}, "run_times": {"this_property": ["Our DFT code, r²SCAN single point with density of states (4 atoms, 864 k-points, 5,324-point k-mesh for the density of states): 17 s on 4 vCPUs (AMD EPYC)."]}}